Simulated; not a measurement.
{"formula": "La8AgGa2", "space_group": "C2/m", "property": "electric field gradients and quadrupole couplings", "method": {"name": "r²SCAN", "program": "dft", "known_error": "In our tests on 74 crystals, 83 quadrupole couplings of various elements lay typically 10% from the measured ones, and within 25% four times in five, though small ones can be far off."}, "notes": ["The gradients are for atoms at rest. Vzz is the tensor's principal value of largest size. A coupling is the size of eQVzz/h, for the isotope's tabulated quadrupole moment Q (Stone, IAEA, INDC(NDS)-0833, 2021). A site's number counts its element's sites in the structure's order."], "caution": "Some of these results are doubtful; see the notes after them.", "structure": {"cell": {"a": 19.435, "b": 5.248, "c": 6.982, "beta": 103.95}, "sites": [["La", "4i", 0.0924, 0, 0.4659], ["La", "4i", 0.1623, 0, 0.971], ["La", "4i", 0.2924, 0, 0.7016], ["La", "4i", 0.4801, 0, 0.2228], ["Ag", "2a", 0, 0, 0], ["Ga", "4i", 0.3176, 0, 0.2684]], "relaxed_in": "r²SCAN", "starting_structure": "a calculated one from the Alexandria database"}, "values": {"sites": {"La1": {"Vzz_1e21_V_per_m2": 4.9, "asymmetry": 0.11, "isotope": "139La", "quadrupole_coupling_size_MHz": 24.4, "highest_NQR_line_MHz": 5.23}, "La2": {"Vzz_1e21_V_per_m2": 11.3, "asymmetry": 0.92, "isotope": "139La", "quadrupole_coupling_size_MHz": 56.3, "highest_NQR_line_MHz": 11.0}, "La3": {"Vzz_1e21_V_per_m2": 3.01, "asymmetry": 0.95, "isotope": "139La", "quadrupole_coupling_size_MHz": 15.0, "highest_NQR_line_MHz": 2.9}, "La4": {"Vzz_1e21_V_per_m2": 7.58, "asymmetry": 0.87, "isotope": "139La", "quadrupole_coupling_size_MHz": 37.7, "highest_NQR_line_MHz": 7.44}, "Ag": {"Vzz_1e21_V_per_m2": 3.44, "asymmetry": 0.65}, "Ga": {"Vzz_1e21_V_per_m2": -2.11, "asymmetry": 0.64, "Vzz_axis": "along b", "isotope": "69Ga", "quadrupole_coupling_size_MHz": 8.74, "highest_NQR_line_MHz": 4.66}}}, "ground_state": {"method": "r²SCAN", "program": "dft", "energy_above_hull_meV_per_atom": 28, "magnetic_order": "none"}, "notes_on_the_results": {"notes": ["By Löwdin's projections, Ga's p orbital along the axis of Vzz holds 0.79 electrons, and the two across it 0.79 each on average. These counts move charge from anions to cations, so they compare only between sites with like neighbours, and to about 0.03 electron. In our tests an imbalance of under 0.2 electron followed the gradient poorly.", "At La1, La2, La3, La4 and Ag, a coarser mesh of k-points may change the gradient by up to a quarter, or by 0.04 × 10²¹ V/m² where it is small.", "Where the asymmetry is near 1, Vzz's sign and axis say little."]}, "run_times": {"this_property": ["r²SCAN single point with electric field gradients, 2 runs (11 atoms): 10 s (280 k-points) and 20 s (576 k-points) on 16 vCPUs (AMD EPYC).", "r²SCAN single point (11 atoms, 280 k-points): 29 s on 16 vCPUs (Intel Xeon).", "Together these used 16 vCPU-minutes."]}}